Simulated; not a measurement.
{"formula": "ScHfTi2N4", "space_group": "P2/m", "property": "relaxed structure and formation energy", "method": {"name": "r²SCAN", "program": "dft", "known_error": "On compounds other than oxides and halides in our tests, it missed measured formation enthalpies by 0.06 eV per atom and volumes by 1.6% on average. Its competing phases and elements may have used any of our builds. Put on one zero, their energies agreed within 0.13 meV per atom in nine of ten, but about one magnetic run in fifty ended in another state."}, "notes": ["A learned potential took the relaxation's first steps, and DFT finished it. No distortion of lower symmetry was looked for, except any that an order of spins or orbitals brings, so the crystal may be unstable against one.", "The values with spin–orbit coupling rest on a further run, with no atom moved. All the others leave it out.", "The hull is built from a list of measured and predicted phases of these elements, in the same method. Most of those were relaxed by a learned potential and then loosely by DFT, which in a few left the potential's cell as it was.", "In our tests the cohesive energies of 22 transition metals missed by 0.4 eV per atom on average, and a compound carries its elements' errors in proportion.", "The states at the Fermi level are averaged over about 0.1 eV.", "A label such as Ti1 counts that element's sites, in the structure's order.", "The formation energy is relative to hcp Sc (ferromagnetic in r²SCAN, unlike the real metal; the moments lower that metal by about 40 meV per Sc atom), hcp Hf, ω-Ti (lower in r²SCAN than its usual form) and N₂ molecules.", "Our list of phases has no other structure of this formula, so none was compared."], "structure": {"cell": {"a": 5.347, "b": 3.096, "c": 5.355, "beta": 109.43}, "sites": [["Sc", "1a", 0, 0, 0], ["Hf", "1f", 0, 0.5, 0.5], ["Ti", "1e", 0.5, 0.5, 0], ["Ti", "1g", 0.5, 0, 0.5], ["N", "2m", 0.2591, 0, 0.7521], ["N", "2n", 0.2607, 0.5, 0.2549]], "relaxed_in": "r²SCAN", "before_relaxation": {"source": "a calculated one from the Alexandria database", "space_group": "P2/m", "cell": {"a": 5.372, "b": 3.102, "c": 5.383, "beta": 109.41}, "sites": [["Sc", "1a", 0, 0, 0], ["Hf", "1f", 0, 0.5, 0.5], ["Ti", "1e", 0.5, 0.5, 0], ["Ti", "1g", 0.5, 0, 0.5], ["N", "2m", 0.2584, 0, 0.7518], ["N", "2n", 0.2602, 0.5, 0.2552]]}}, "values": {"formation_energy_eV_per_atom": -1.993, "energy_above_hull_meV_per_atom": 34, "cohesive_energy_eV_per_atom": 6.86, "band_gap_eV": 0.0, "states_at_fermi_level_per_eV_per_atom": 0.38, "unenhanced_sommerfeld_coefficient_mJ_per_K2_per_mol_of_atoms": 0.89, "density_g_per_cm3": 7.45, "volume_Å3_per_atom": 10.45, "magnetic_order": "none", "formation_energy_with_spin_orbit_eV_per_atom": -1.992, "band_gap_with_spin_orbit_eV": 0.0, "states_at_fermi_level_with_spin_orbit_per_eV_per_atom": 0.38, "dimensions_of_bonding": 3, "is_polar": false, "nearest_neighbours_Å": {"Ti–N": 2.15, "Hf–N": 2.21, "Sc–N": 2.22}, "neighbours": {"Sc": "6 N at 2.22 Å, 6 Ti at 3.09 Å, 4 Hf at 3.09 Å and 2 Sc at 3.10 Å [ScN₆ octahedron]", "Hf": "6 N at 2.21 Å, 6 Ti at 3.09 Å, 4 Sc at 3.09 Å and 2 Hf at 3.10 Å [HfN₆ octahedron]", "Ti1": "6 N at 2.16 Å, 4 Sc at 3.09 Å, 2 Hf at 3.09 Å and 6 Ti (4 at 3.09 and 2 at 3.10 Å) [TiN₆ octahedron]", "Ti2": "6 N at 2.15 Å, 4 Hf at 3.09 Å, 2 Sc at 3.09 Å and 6 Ti (4 at 3.09 and 2 at 3.10 Å) [TiN₆ octahedron]", "N1": "3 Ti (1 at 2.15 and 2 at 2.16 Å), 2 Hf at 2.21 Å and 1 Sc at 2.22 Å", "N2": "3 Ti (2 at 2.15 and 1 at 2.16 Å), 1 Hf at 2.21 Å and 2 Sc at 2.22 Å"}, "lowest_mixture_of_other_formulas": [{"formula": "TiN", "space_group": "Fm-3m", "share_of_atoms": 0.5, "formation_energy_eV_per_atom": -1.943, "structure_is_from": "the Materials Project"}, {"formula": "ScHfN2", "space_group": "R-3m", "share_of_atoms": 0.5, "formation_energy_eV_per_atom": -2.111, "structure_is_from": "Alexandria"}], "energy_above_that_mixture_meV_per_atom": 34}, "notes_on_the_results": {"notes": ["Through its 6 N, Sc shares edges with 2 Sc, 4 Hf and 6 Ti, and corners with 6 Ti. Through its 6 N, Hf shares edges with 4 Sc, 2 Hf and 6 Ti, and corners with 6 Ti. Through its 6 N, Ti1 shares edges with 4 Sc, 2 Hf and 6 Ti, and corners with 6 Hf. Through its 6 N, Ti2 shares edges with 2 Sc, 4 Hf and 6 Ti, and corners with 6 Sc.", "No lower state came from starting with parallel or opposed spins."]}, "run_times": {"relaxation_and_ground_state": ["The learned potential PET-MAD, first guess at the structure, which DFT may not use (8 atoms): 15 s on 4 vCPUs (AMD EPYC).", "r²SCAN single point, 8 runs (8 atoms): from 11 s (120 k-points, spin-polarised) to 16 s (384 k-points, spin-polarised, light settings) on 4 vCPUs (AMD EPYC), summing to 1.8 min.", "r²SCAN single point, 5 runs: from 9 s (8 atoms, 1,008 k-points) to 17 s (16 atoms, 192 k-points, spin-polarised, light settings) on 16 vCPUs (AMD EPYC), summing to 64 s.", "r²SCAN relaxation, 2 runs (8 atoms): 9 s (420 k-points, 5 steps) and 15 s (1,008 k-points, 4 steps) on 16 vCPUs (AMD EPYC).", "r²SCAN single point with band energies (8 atoms, 540 k-points, bands at 690 k-points): 12 s on 16 vCPUs (AMD EPYC).", "r²SCAN single point with density of states (8 atoms, 250 k-points, 2,000-point k-mesh for the density of states): 13 s on 16 vCPUs (AMD EPYC).", "r²SCAN+SOC single point with density of states (8 atoms, 250 k-points, 2,000-point k-mesh for the density of states): 33 s on 16 vCPUs (AMD EPYC).", "Together these used 47 vCPU-minutes."]}}